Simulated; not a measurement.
{"formula": "CaTiN2", "space_group": "Pna2_1", "property": "band gap", "method": {"name": "HSE06, without phonons or spin–orbit coupling, but for the values that name the coupling", "program": "dft", "known_error": "In our tests on 150 semiconductors to which it gave 1 to 4 eV, HSE06 missed the measured gap by 0.3 eV on average, and was up to about 1 eV too narrow in ionic ones."}, "notes": ["HSE06's band edges were sought on its k-mesh, at points where the ground state's bands lie at or near their edges, and where its own levels pointed to a narrower gap. So a place that symmetry doesn't fix is usually taken from those bands, and is only rough.", "Coordinates of k are in the reciprocal axes of the conventional cell."], "values": {"band_gap_eV": 3.1, "gap_type": "indirect", "valence_top_at": "Γ", "conduction_bottom_at": "near k = (0.3, 0, 0)", "least_direct_gap_eV": 3.16, "least_direct_gap_at": "Γ", "band_gap_with_spin_orbit_eV": 3.1}, "structure": {"cell": {"a": 6.025, "b": 7.364, "c": 5.288}, "sites": [["Ca", "4a", 0.0871, 0.1206, 0], ["Ti", "4a", 0.0663, 0.6264, 0.0251], ["N", "4a", 0.0449, 0.5929, 0.3797], ["N", "4a", 0.1171, 0.1604, 0.4622]], "relaxed_in": "r²SCAN", "starting_structure": "a calculated one from the Alexandria database"}, "ground_state": {"method": "r²SCAN", "program": "dft", "energy_above_hull_meV_per_atom": 14, "band_gap_eV": 2.38, "magnetic_order": "none"}, "notes_on_the_results": {"notes": ["Spin–orbit coupling doesn't change the gap in r²SCAN on this structure, and so is taken not to change HSE06's.", "The remaining notes are on the crystal's structure and ground state.", "The crystal lies 14 meV per atom above another structure of this formula, a measured one (COD 4002732) in space group Pmmn."]}, "run_times": {"this_property": ["HSE06 single point with band energies (16 atoms, 54 k-points, bands at 5 k-points): 20 s on 16 vCPUs (AMD EPYC).", "r²SCAN+SOC single point with band energies (16 atoms, 54 k-points, with a search for the band edges over many further k-points): 49 s on 16 vCPUs (AMD EPYC).", "Together these used 18 vCPU-minutes.", "Of these, the runs added for a study of the band edges with spin–orbit coupling (methods run: r²SCAN+SOC) used 13 vCPU-minutes.", "A calculation may also rest on runs that weren't added for it."]}}